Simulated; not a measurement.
{"material": "amorphous SiO₂/largely crystalline HfO₂ with an oxide layer of 50% Ag and 50% Ge", "family": "dipole layers between amorphous silica and largely crystalline hafnia", "design": {"dopant": "Ag", "codopant": "Ge", "share": 50}, "added_cations_1e14_per_cm2": {"Ag": 3.63, "Ge": 3.63}, "method": "Learned potentials made this structure. NEP89 quenched the two films, and PET-MAD relaxed them, and then, with every mass set to 25 u, melted the middle of the stack at 5000 K, held it at 3200 K for 4.5 ps, cooled it to 1400 K in 9 ps and then to 100 K, and relaxed it. r²SCAN at 500 eV (PAW, Γ point, dipole correction) then relaxed it for up to 12 steps, towards 0.12 eV/Å. Atoms tagged 0 stayed where the potentials put them, and those tagged 2 moved as one body. The undoped stacks' and crystalline oxides' values were calculated beforehand in the DFT code, with the same PAW files. A threshold shift is the vacuum step of a blank, which is the same stack with a layer of HfO₂, less this stack's.", "check_against_measurements": "This method missed its check: for six elements, differences between mean shifts were 0.32 V off, where 0.25 was allowed and predicting no change gives 0.44. That supports a large change's direction, and not its size. The other quantities are unchecked. No measured shift was compared for Ag. No measured shift was compared for Ge.", "limits": "There is no silicon channel, gate metal or fixed charge, and the layer was put at the interface by hand. The potentials have no explicit long-range electrostatics. PET-MAD's energies favour large dipoles more than r²SCAN's do, so it probably exaggerates differences between layers. The slab's free faces can set its gap. The melt's height is fixed by an assumed volume for each oxide, which the added thickness mostly repeats.", "note": "This is one small glass. Its step scatters from glass to glass by 0.6 to 1.2 V, depending on the layer, so only the mean of many is a prediction. A state's shares are as the DFT code divides it among the atoms, and another division would give other shares.", "zero_of_the_shifts": "The blank only adds HfO₂ to HfO₂, which should shift nothing, yet its vacuum step lies 0.26 ± 0.05 V from that of the stack with no layer, for an unknown cause. So the zero of these shifts is unsure by about that much, and those from the blank were mostly more negative than the measured ones.", "threshold_shift_of_all_cells_V": {"mean": -0.768, "standard_error": 0.079, "cells": 123, "mean_from_the_stack_with_no_layer": -0.512}, "r2SCAN": {"vacuum_step_hafnia_less_silica_eV": 0.649, "slab_gap_eV": 1.861, "highest_filled_state_shares": {"O": 0.45, "Si": 0.0, "Hf": 0.03, "Ag": 0.52, "Ge": 0.0}, "lowest_empty_state_shares": {"O": 0.54, "Si": 0.13, "Hf": 0.0, "Ag": 0.31, "Ge": 0.01}, "threshold_shift_V": -1.383, "largest_force_left_eV_per_angstrom": 0.405, "dopants": {"Ag": {"effective_coordination_number": 2.75, "oxygen_bond_angstrom": 2.276, "share_of_its_oxygens_on_Si": 0.6, "share_of_its_oxygens_on_Hf": 0.6}, "Ge": {"effective_coordination_number": 3.93, "oxygen_bond_angstrom": 1.766, "share_of_its_oxygens_on_Si": 0.27, "share_of_its_oxygens_on_Hf": 0.73}}, "Si_O_Si_bridges": 43, "oxygens_on_one_Si": 10, "O_O_bonds": 0}, "structure_from_the_learned_potentials": {"cell_angstrom": [10.5, 10.5, 29.0], "elements": "O O Si O O O O O O O Si O O O Si Si O O Si Si O O Si Si O O Si O Si Si O Si Si Si Si Si O Si Si O Si O Si O O O O O Si O O O O O O Si O O O O O O O Si O O Si O O O O O O Hf Hf Hf O O O Hf O O O O O Hf O O O Hf Hf Hf O O O Hf O O O O O Hf O O O O O O O Hf O O O O Hf O Hf O O Hf Hf O O O Hf O O O O O Hf O Hf Hf Hf Hf O Hf O O O Hf O Hf O Ag Ag Ag O O Ag O O O O Ge Ge O Ge O O Ge", "tags": "101000101101001011110110100000111000111111111010111100001000001000010111221122212111221111121222212112122121221211111212211122222221111211122221111111111111111111", "positions_angstrom": [[8.194, 8.604, 10.133], [10.096, 2.97, 6.171], [1.715, 10.064, 11.345], [10.276, 7.886, 8.294], [8.275, 9.634, 7.651], [0.673, 5.413, 7.413], [8.323, 4.455, 10.602], [6.567, 9.819, 5.506], [1.27, 6.401, 9.859], [1.462, 1.117, 11.742], [7.968, 6.648, 6.52], [3.995, 2.088, 14.565], [10.433, 0.871, 7.715], [6.603, 4.826, 8.512], [7.247, 7.806, 11.272], [10.237, 1.318, 6.161], [6.403, 3.388, 14.781], [8.222, 2.598, 13.097], [8.245, 1.398, 12.002], [2.553, 5.92, 10.733], [8.426, 7.992, 5.664], [3.25, 2.775, 11.138], [7.923, 2.743, 14.704], [3.906, 7.888, 8.07], [3.613, 7.065, 11.185], [9.047, 0.356, 5.536], [1.273, 0.52, 8.546], [5.052, 3.951, 6.69], [8.095, 9.594, 6.038], [8.754, 8.41, 8.603], [5.666, 3.88, 10.662], [4.287, 8.501, 10.998], [4.211, 3.5, 10.042], [2.573, 0.771, 6.007], [4.541, 2.48, 7.141], [5.128, 10.182, 6.171], [3.304, 9.681, 11.553], [1.68, 2.409, 10.809], [10.35, 10.057, 13.508], [8.105, 7.584, 12.597], [6.843, 4.907, 10.122], [5.818, 8.633, 11.539], [4.794, 3.524, 14.922], [3.355, 4.854, 9.766], [1.993, 5.4, 12.116], [2.347, 10.496, 7.442], [6.766, 0.872, 11.628], [4.578, 6.407, 7.921], [9.477, 3.394, 10.168], [0.467, 3.494, 10.855], [6.67, 6.411, 10.662], [8.919, 1.927, 10.584], [7.896, 7.128, 8.089], [5.435, 1.147, 6.853], [3.135, 2.264, 6.345], [9.962, 4.317, 7.133], [9.178, 0.223, 12.602], [4.354, 2.448, 8.748], [2.32, 7.533, 7.831], [6.473, 6.124, 6.163], [8.878, 5.3, 6.41], [1.109, 0.936, 5.326], [4.302, 8.72, 9.397], [0.96, 6.769, 8.306], [9.624, 3.639, 8.58], [4.681, 8.892, 7.056], [5.628, 5.337, 7.314], [1.703, 1.911, 9.251], [3.78, 10.468, 5.247], [0.834, 9.273, 12.418], [4.29, 3.916, 16.374], [1.238, 9.922, 9.769], [5.663, 5.608, 21.742], [6.918, 2.106, 23.324], [10.484, 4.942, 15.949], [5.537, 2.255, 19.613], [8.386, 5.61, 21.929], [5.664, 2.106, 21.742], [5.626, 0.357, 23.699], [3.121, 4.053, 17.977], [5.624, 7.363, 23.698], [1.58, 3.668, 19.391], [9.757, 8.926, 14.46], [6.929, 2.242, 18.127], [0.371, 3.858, 23.69], [9.502, 7.358, 22.217], [9.44, 2.142, 18.117], [9.901, 10.142, 17.238], [6.898, 3.885, 20.07], [3.053, 7.398, 18.561], [8.067, 0.716, 17.349], [6.92, 9.105, 23.324], [9.824, 0.24, 20.163], [3.138, 2.109, 21.938], [5.666, 9.103, 21.74], [9.5, 3.858, 22.216], [0.372, 0.358, 23.691], [9.08, 3.615, 15.43], [8.388, 9.107, 21.93], [4.329, 3.872, 19.889], [7.144, 8.11, 15.195], [4.25, 7.361, 22.228], [1.422, 8.636, 17.886], [8.067, 7.356, 23.747], [2.812, 3.858, 23.75], [9.356, 6.294, 15.054], [5.624, 3.86, 23.699], [9.682, 7.324, 19.994], [8.065, 3.858, 23.742], [1.663, 9.107, 23.324], [9.647, 3.906, 20.11], [0.37, 7.358, 23.691], [1.536, 3.246, 16.494], [4.28, 5.813, 18.189], [5.836, 5.653, 19.531], [4.196, 9.207, 18.157], [0.308, 2.052, 19.584], [0.414, 5.602, 21.734], [9.816, 5.152, 17.86], [1.664, 5.606, 23.322], [6.919, 5.608, 23.323], [4.386, 7.439, 20.12], [6.857, 7.374, 19.526], [5.682, 0.35, 16.491], [9.501, 0.359, 22.218], [3.136, 9.111, 21.938], [2.812, 0.359, 23.753], [3.136, 5.61, 21.936], [0.411, 2.106, 21.736], [8.067, 0.357, 23.745], [4.252, 0.359, 22.229], [4.0, 1.903, 18.18], [0.508, 5.531, 19.515], [0.242, 8.912, 19.675], [5.798, 9.07, 19.623], [4.252, 3.86, 22.227], [1.497, 0.623, 18.79], [1.982, 1.988, 15.024], [1.591, 3.272, 13.626], [0.413, 9.103, 21.736], [8.384, 2.107, 21.93], [1.665, 2.108, 23.322], [2.81, 7.358, 23.751], [8.211, 3.847, 18.546], [7.952, 1.282, 15.406], [5.076, 1.367, 12.822], [6.181, 0.385, 9.564], [7.199, 7.392, 17.212], [6.995, 5.239, 17.914], [0.665, 0.602, 14.451], [6.323, 10.041, 14.482], [7.268, 9.99, 18.679], [2.6, 0.268, 16.349], [1.844, 5.761, 17.931], [4.893, 0.394, 20.167], [8.56, 7.653, 14.343], [2.406, 4.83, 13.701], [1.613, 5.676, 14.967], [4.204, 0.346, 17.328], [4.165, 4.606, 13.836], [1.683, 7.336, 19.992], [1.134, 10.268, 17.284]]}, "structure_after_r2SCAN": {"cell_angstrom": [10.5, 10.5, 29.0], "elements": "O O Si O O O O O O O Si O O O Si Si O O Si Si O O Si Si O O Si O Si Si O Si Si Si Si Si O Si Si O Si O Si O O O O O Si O O O O O O Si O O O O O O O Si O O Si O O O O O O Hf Hf Hf O O O Hf O O O O O Hf O O O Hf Hf Hf O O O Hf O O O O O Hf O O O O O O O Hf O O O O Hf O Hf O O Hf Hf O O O Hf O O O O O Hf O Hf Hf Hf Hf O Hf O O O Hf O Hf O Ag Ag Ag O O Ag O O O O Ge Ge O Ge O O Ge", "tags": "101000101101001011110110100000111000111111111010111100001000001000010111221122212111221111121222212112122121221211111212211122222221111211122221111111111111111111", "positions_angstrom": [[8.158, 8.55, 10.131], [10.096, 2.97, 6.171], [1.579, 9.882, 11.256], [10.276, 7.886, 8.294], [8.275, 9.634, 7.651], [0.673, 5.413, 7.413], [8.219, 4.283, 10.604], [6.567, 9.819, 5.506], [1.225, 6.416, 9.856], [1.44, 0.919, 11.709], [7.968, 6.648, 6.52], [3.64, 1.528, 13.92], [10.433, 0.871, 7.715], [6.603, 4.826, 8.512], [7.19, 7.762, 11.272], [10.237, 1.318, 6.161], [5.873, 2.909, 14.626], [7.729, 2.228, 12.84], [7.965, 1.116, 11.693], [2.47, 5.823, 10.706], [8.426, 7.992, 5.664], [3.186, 2.728, 11.151], [7.378, 2.249, 14.446], [3.906, 7.888, 8.07], [3.64, 6.867, 11.108], [9.047, 0.356, 5.536], [1.273, 0.52, 8.546], [5.052, 3.951, 6.69], [8.095, 9.594, 6.038], [8.754, 8.41, 8.603], [5.542, 3.911, 10.654], [4.21, 8.35, 10.992], [4.109, 3.46, 10.042], [2.573, 0.771, 6.007], [4.541, 2.48, 7.141], [5.128, 10.182, 6.171], [3.114, 9.398, 11.57], [1.601, 2.325, 10.946], [9.992, 9.816, 13.23], [7.915, 7.506, 12.659], [6.781, 4.85, 10.131], [5.721, 8.521, 11.576], [4.266, 2.932, 14.581], [3.194, 4.752, 9.69], [1.849, 5.34, 12.065], [2.347, 10.496, 7.442], [6.551, 0.694, 11.039], [4.578, 6.407, 7.921], [9.394, 3.258, 10.14], [0.344, 3.367, 10.869], [6.675, 6.372, 10.619], [8.872, 1.75, 10.449], [7.896, 7.128, 8.089], [5.435, 1.147, 6.853], [3.135, 2.264, 6.345], [9.962, 4.317, 7.133], [8.728, -0.169, 12.34], [4.354, 2.448, 8.748], [2.32, 7.533, 7.831], [6.473, 6.124, 6.163], [8.878, 5.3, 6.41], [1.109, 0.936, 5.326], [4.276, 8.677, 9.413], [0.96, 6.769, 8.306], [9.624, 3.639, 8.58], [4.681, 8.892, 7.056], [5.628, 5.337, 7.314], [1.669, 1.861, 9.332], [3.78, 10.468, 5.247], [0.534, 9.096, 12.165], [3.266, 2.934, 15.863], [1.194, 9.831, 9.664], [4.7, 4.796, 21.274], [5.955, 1.294, 22.856], [9.908, 4.463, 15.777], [4.666, 1.41, 19.147], [7.424, 4.798, 21.461], [4.701, 1.295, 21.274], [4.663, -0.455, 23.231], [2.212, 3.246, 17.626], [4.662, 6.551, 23.23], [0.662, 2.928, 18.976], [9.713, 8.663, 14.326], [6.055, 1.376, 17.672], [-0.592, 3.047, 23.222], [8.54, 6.546, 21.749], [8.537, 1.333, 17.629], [9.102, 9.288, 17.004], [5.981, 3.083, 19.57], [2.137, 6.62, 18.082], [7.183, -0.199, 16.842], [5.957, 8.293, 22.856], [8.943, -0.543, 19.695], [2.176, 1.297, 21.47], [4.704, 8.291, 21.272], [8.538, 3.046, 21.748], [-0.591, -0.454, 23.223], [8.47, 3.189, 15.154], [7.425, 8.295, 21.462], [3.42, 3.03, 19.432], [7.061, 8.265, 15.345], [3.288, 6.549, 21.76], [0.65, 7.952, 17.43], [7.105, 6.544, 23.279], [1.85, 3.046, 23.282], [8.892, 6.048, 15.043], [4.662, 3.049, 23.231], [8.736, 6.56, 19.523], [7.103, 3.046, 23.274], [0.7, 8.295, 22.856], [8.7, 3.082, 19.644], [-0.592, 6.546, 23.223], [0.72, 2.665, 16.107], [3.324, 4.976, 17.704], [4.911, 4.842, 19.063], [3.38, 8.378, 17.633], [-0.637, 1.267, 19.118], [-0.549, 4.79, 21.266], [8.863, 4.46, 17.525], [0.702, 4.794, 22.854], [5.957, 4.796, 22.856], [3.433, 6.626, 19.633], [5.925, 6.536, 19.15], [4.891, -0.471, 15.975], [8.538, -0.453, 21.75], [2.173, 8.299, 21.47], [1.849, -0.453, 23.285], [2.174, 4.798, 21.468], [-0.552, 1.294, 21.268], [7.104, -0.455, 23.277], [3.289, -0.453, 21.761], [3.192, 1.078, 17.691], [-0.442, 4.758, 19.126], [-0.714, 8.137, 19.148], [4.903, 8.247, 19.184], [3.29, 3.049, 21.759], [0.673, 0.039, 18.258], [1.644, 1.6, 14.704], [1.399, 2.926, 13.232], [-0.55, 8.292, 21.268], [7.421, 1.296, 21.462], [0.702, 1.296, 22.854], [1.848, 6.546, 23.283], [7.293, 3.035, 18.045], [7.33, 0.741, 15.02], [4.879, 1.029, 12.282], [6.341, 0.362, 8.97], [6.688, 6.552, 16.851], [6.05, 4.445, 17.421], [0.129, 0.53, 14.052], [5.654, 9.521, 13.948], [6.363, 9.198, 18.288], [1.829, -0.42, 15.849], [0.854, 4.991, 17.462], [3.956, -0.433, 19.692], [8.349, 7.56, 14.417], [2.064, 4.526, 13.58], [1.079, 5.231, 14.777], [3.416, -0.482, 16.846], [3.813, 4.288, 13.744], [0.738, 6.556, 19.489], [0.341, 9.583, 16.825]]}, "run_times": ["melt and quench of 2 cells with the learned potential PET-MAD, 64 runs (162 atoms): 2,078 to 6,622 s each on 4 vCPUs (AMD EPYC, Intel Xeon).", "r²SCAN relaxation, 127 runs (162 atoms): 109 to 910 s each on 16 vCPUs (AMD EPYC, Intel Xeon).", "HSE06 single point, 3 runs (162 atoms): 580 to 706 s each on 16 vCPUs (AMD EPYC)."]}